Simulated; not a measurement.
{"formula": "K3Cd2SbO6", "space_group": "C2/m", "property": "point defect", "of": {"defect": "Li on Cd's site"}, "method": {"name": "r²SCAN supercell at one k-point, searched from several starting structures in PBEsol, relaxed in VASP, given its energies by single points in our DFT code, corrected for its size, and set against HSE06's band edges", "program": "VASP 6.6.1 for the supercells' structures, with our DFT code for their energies, our DFT code for the band edges and the permittivity, and pydefect 0.10.1 for the correction", "known_error": "Twenty-four acceptors' levels were 0.26 eV from measured ones on average, and mostly too deep, and localised holes were up to 0.8 eV too deep; formation energies were 0.5 eV off for Schottky and Frenkel pairs, nearly all in halides, and a like calculation of neutral oxygen vacancies was 0.8 eV off. All those tests but the oxygen vacancies' had VASP's energies for the supercells, and not our DFT code's. The cells weren't relaxed again in our DFT code, which would usually change the energies only slightly. A capture's relaxation and emission peak are more sensitive to that."}, "notes": ["Charges from +3 to −1 were calculated, in a supercell of 60 atoms whose images lie 9.8 Å apart. There, at one mean-value k-point, away from Γ, VASP relaxed 14 defect structures with PBEsol, and then, with r²SCAN, the best at each charge that the defect held. A relaxation stops, often at its first step in the second functional, once it is predicted to gain under 4 meV more in the first or 8 meV in the second, and that gain is counted. One that runs out of steps may have up to 50 meV left. The size correction (after Kumagai and Oba) uses a static permittivity of 7.8 to 11.8 by axis.", "The remaining notes are on the crystal's structure and ground state.", "The gap of an oxide of Zn, Cd, In or tetravalent Sn in r²SCAN is often half the real one."], "caution": "Some of these results are doubtful; see the notes after them.", "structure": {"cell": {"a": 5.797, "b": 10.029, "c": 6.353, "beta": 107.64}, "sites": [["K", "2a", 0, 0, 0], ["K", "4g", 0, 0.324, 0], ["Cd", "4h", 0, 0.1659, 0.5], ["Sb", "2d", 0, 0.5, 0.5], ["O", "4i", 0.2735, 0, 0.6895], ["O", "8j", 0.2084, 0.3542, 0.6859]], "relaxed_in": "r²SCAN", "starting_structure": "a calculated one from the Alexandria database"}, "values": {"host_band_gap_eV": 3.33, "stable_charges": [0, -1], "further_charges_may_be_stable": true, "transition_levels": [{"charges": "0/-1", "above_valence_band_eV": 0.97, "below_conduction_band_eV": 2.36, "kind": "hole localised at the defect"}], "formation_energy_with_fermi_level_at_valence_band_top_eV": {"+1": null, "0": 1.54, "-1": 2.52}, "formation_energy_with_fermi_level_in_mid_gap_eV": 0.85, "growth_for_these_energies": {"favours_the_defect": "most", "chemical_potentials_from_elements_at_0_K_eV": {"Li": -2.51, "Cd": -1.63}, "in_equilibrium_with": ["O₂ gas at 1000 K and 1 bar", "solid K₃SbO₄ (structure by analogy)", "solid K₅SbO₅ (structure by analogy)", "solid KLi₆SbO₆ from OQMD"]}, "unpaired_electrons": {"0": 1, "-1": 0}, "capture_of_a_carrier": {"charge_before": 0, "captures": "electron", "zero_phonon_line_eV": 2.36, "relaxation_energy_eV": 1.06, "mean_phonon_energy_meV": 51, "huang_rhys_factor": 20.7, "classical_barrier_to_nonradiative_capture_eV": 0.4, "emission_peak_if_radiative_eV": 1.3, "emission_width_at_300_K_eV": 0.63}}, "ground_state": {"method": "r²SCAN", "program": "our DFT code", "energy_above_hull_meV_per_atom": 0, "magnetic_order": "none"}, "notes_on_the_results": {"notes": ["Aligned by the mean electrostatic potential, HSE06's valence-band top lies 0.76 eV below r²SCAN's, and its conduction-band bottom 0.24 eV above r²SCAN's, whose gap is 2.32 eV with the supercell's settings. These values leave out spin–orbit coupling, which hardly changes the ground state's gap. Unless it is said below, a deep level stays put while those edges move, so its depth changes by that edge's shift.", "The formation energies and levels are from single points in our DFT code with r²SCAN, at the same k-point, on the structures that VASP relaxed: the perfect cell's and the defect's at charges of +1, 0 and −1, and also as the trapped hole distorts it. The elements' energies are our DFT code's too, as the chemical potentials are. The structures, the spins, the orbitals that decide which states count and the relaxation that follows a capture are VASP's. So are r²SCAN's own gap and band edges above, and the energy by which the perfect crystal traps a carrier, which therefore compares only roughly with the energies here.", "At the level (0/−1) the hole is localised on a pair of O that were 2.80 Å apart. Its energy is taken from the orbital that it empties, in the distorted cell with that orbital filled, since r²SCAN would spread it out, and moves with the valence-band top from r²SCAN to HSE06. It isn't known whether the defect can turn positive, since no starting structure put a second hole into the first one's distortion.", "At a charge of −1, it has 6 O at 2.33 to 2.37 Å, where Cd had 6 O at 2.35 Å. At a charge of 0 the defect has the localised hole. It is shared by two O, which close from 2.80 to 2.51 Å and hold 44% and 41% of its orbital.", "At a charge of +1 it or the atoms near it can rearrange, but the best such structure that was found didn't come out stable: it has 6 O at 2.06 to 2.41 Å, where Cd had 6 O at 2.35 Å, and lies 0.4 Å off the site, and 2 O atoms have moved 0.7 Å towards the defect's site, and two O have formed a bond of 1.55 Å.", "At a charge of 0 the defect can capture an electron from the conduction-band bottom, which frees 2.36 eV. The atoms then move, by 2.3 amu^½ Å in mass-weighted distance, and give 1.06 eV to phonons, so the emission peaks at 1.30 eV. Of that relaxation, 0.36 eV is the correction for the cell's size, mostly for the ions' polarisation beyond it. The motion and its forces are only those within the cell. By the forces that set off that motion, the phonons' mean energy is 51 meV, and so the Huang–Rhys factor is 21. That makes the band 0.55 eV wide at half its height in the cold, and 0.63 eV at 300 K. The two states' parabolas cross 0.40 eV up, which is the classical barrier to capture without light. Any error in HSE06's gap passes into these energies. Stiff modes rule the phonons' mean energy, so the Huang–Rhys factor is a lower bound. In our tests in GaN, this method's emission peaks were 0.15 to 0.9 eV too low.", "By this method a hole also traps itself in the perfect crystal, by 0.38 eV, so no more than the rest of its depth binds it to the defect.", "O₂ is taken as no richer than at 1000 K and 1 bar, and all else is at 0 K. With the Fermi level less than 0.81 eV below the conduction-band bottom its energy is below zero, so it would form until it had pushed the Fermi level back.", "Only the nearest neighbours are listed, so longer bonds may be left out. HSE06 often makes so wide a gap too narrow, by a few tenths of an eV or, in the widest, by over 2 eV, so levels may lie further from one edge or both than is given, and one just inside the true gap may be missed. The edges' error also passes into the formation energies of charged states, and of those with a shallow or localised carrier.", "With two or more holes, this defect may have a lower structure than the search found, since two O atoms can then bond, and not every pair was tried. So the values that this is likeliest to change aren't given, and the others are for the structures that were found."]}, "run_times": {"this_property": ["Our DFT code, r²SCAN single point, 6 runs: from 20 s (12 atoms, 60 k-points) to 81 s (60 atoms, 1 k-point, spin-polarised) on 4 vCPUs (Intel Xeon), summing to 4.0 min.", "Our DFT code, HSE06 single point with band energies (12 atoms, 63 k-points, bands at 4 k-points): 2.4 min on 16 vCPUs (Intel Xeon).", "Our DFT code, r²SCAN single point with band energies (12 atoms, 5×5×5 k-mesh, bands at 4 k-points): 20 s on 4 vCPUs (Intel Xeon).", "Our DFT code, r²SCAN DFPT Γ-point phonons, permittivity and Born charges with their ground state (12 atoms, 100 k-points, further k-points of its own for the field's response): 39 s on 16 vCPUs (Intel Xeon).", "pydefect, finite-size charge corrections, 21 runs: 1 to 4 s each on 4 vCPUs (AMD EPYC), summing to 43 s.", "Our DFT code, r²SCAN single point with band energies (12 atoms, 5×5×5 k-mesh, bands at 15 k-points): 15 s on 4 vCPUs (Intel Xeon).", "Its runs, timed or not, include those on the perfect crystal, and any on an element, but not those behind its hull of competing phases."]}}